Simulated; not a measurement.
{"formula": "K2MoOCl5", "space_group": "Pnma", "property": "electric field gradients and quadrupole couplings", "method": {"name": "r²SCAN+U+rVV10 (U = 2.7 eV on Mo)", "program": "dft", "known_error": "In our tests on 74 crystals, none a known magnet or with a U, 83 quadrupole couplings lay typically 10% from the measured ones, but small ones can be far off, and in four salts with nearly degenerate d orbitals Fe's Mössbauer splittings were mostly 1.6 to 3 times too large."}, "notes": ["The gradients are for atoms at rest. Vzz is the tensor's principal value of largest size. A coupling is the size of eQVzz/h, for the isotope's tabulated quadrupole moment Q (Stone, IAEA, INDC(NDS)-0833, 2021). A site's number counts its element's sites in the structure's order.", "The gradients are those of the magnetic state, whose order, uneven filling of the orbitals or slight distortion can give a site a gradient or an asymmetry that the structure's symmetry forbids. Where it makes a site's atoms differ, the largest is given. An NQR line leaves out the hyperfine field of that order, which would split it.", "The remaining notes are on the crystal's structure and ground state.", "r²SCAN+U+rVV10 can choose the wrong magnetic order, or give one to a crystal that really has none.", "A U can give moments to a compound with one d electron that really has none, as it does the metal SrVO₃, and VO₂, whose ions really pair."], "caution": "Some of these results are doubtful; see the notes after them.", "values": {"sites": {"K": {"Vzz_1e21_V_per_m2": 0.77, "asymmetry": 0.48, "isotope": "39K", "quadrupole_coupling_size_MHz": 1.12, "highest_NQR_line_MHz": 0.58}, "Mo": {"Vzz_1e21_V_per_m2": -1.15, "asymmetry": 0.83, "isotope": "95Mo", "quadrupole_coupling_size_MHz": 0.609, "highest_NQR_line_MHz": 0.166}, "O": {"Vzz_1e21_V_per_m2": -5.72, "asymmetry": 0.06, "isotope": "17O", "quadrupole_coupling_size_MHz": 3.54, "highest_NQR_line_MHz": 1.06}, "Cl1": {"Vzz_1e21_V_per_m2": 4.93, "asymmetry": 0.35, "Vzz_axis": "towards a neighbouring Mo", "isotope": "35Cl", "quadrupole_coupling_size_MHz": 9.74, "highest_NQR_line_MHz": 4.97}, "Cl2": {"Vzz_1e21_V_per_m2": 12.8, "asymmetry": 0.06, "Vzz_axis": "towards a neighbouring Mo", "isotope": "35Cl", "quadrupole_coupling_size_MHz": 25.4, "highest_NQR_line_MHz": 12.7}, "Cl3": {"Vzz_1e21_V_per_m2": 12.4, "asymmetry": 0.05, "Vzz_axis": "towards a neighbouring Mo", "isotope": "35Cl", "quadrupole_coupling_size_MHz": 24.6, "highest_NQR_line_MHz": 12.3}, "Cl4": {"Vzz_1e21_V_per_m2": 12.3, "asymmetry": 0.02, "Vzz_axis": "along b (towards a neighbouring Mo)", "isotope": "35Cl", "quadrupole_coupling_size_MHz": 24.3, "highest_NQR_line_MHz": 12.2}}}, "structure": {"cell": {"a": 13.165, "b": 9.827, "c": 6.765}, "sites": [["K", "8d", 0.1431, 0.0018, 0.1751], ["Mo", "4c", 0.4052, 0.25, 0.1732], ["O", "4c", 0.5034, 0.25, 0.0186], ["Cl", "4c", 0.2486, 0.25, 0.4078], ["Cl", "4c", 0.2752, 0.25, 0.9227], ["Cl", "4c", 0.5003, 0.25, 0.479], ["Cl", "8d", 0.1071, 0.5058, 0.6937]], "relaxed_in": "r²SCAN+U+rVV10 (U = 2.7 eV on Mo)", "starting_structure": "a measured one from the Crystallography Open Database"}, "ground_state": {"method": "r²SCAN+U+rVV10", "program": "dft", "energy_above_hull_meV_per_atom": 0, "magnetic_order": "antiferromagnetic"}, "notes_on_the_results": {"notes": ["By Löwdin's projections, Cl2's p orbital along the axis of Vzz holds 1.68 electrons, and the two across it 1.92 each on average; Cl3's p orbital along the axis of Vzz holds 1.69 electrons, and the two across it 1.92 each on average; Cl4's p orbital along the axis of Vzz holds 1.68 electrons, and the two across it 1.91 each on average. These counts move charge from anions to cations, so they compare only between sites with like neighbours, and to about 0.03 electron. In our tests such counts followed large changes of a gradient, but not always those of about 10%.", "Where the asymmetry is near 1, Vzz's sign and axis say little.", "The remaining notes are on the crystal's structure and ground state.", "The electrons with a U may settle in several states, and this is the lowest that a search found in this cell.", "The gap in r²SCAN+U+rVV10 may be too narrow, but a U on Mo or W can also open a gap in a crystal that is really a metal."]}, "run_times": {"this_property": ["r²SCAN+U+rVV10 single point with electric field gradients (36 atoms, 48 k-points, spin-polarised): 2.7 min on 16 vCPUs (AMD EPYC).", "r²SCAN+U+rVV10 single point (36 atoms, 48 k-points, spin-polarised): 2.6 min on 16 vCPUs (AMD EPYC).", "Together these used 85 vCPU-minutes."]}}